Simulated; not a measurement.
{"formula": "FeNi15Zn4", "space_group": "P4/mmm", "property": "relaxed structure and formation energy", "method": {"name": "r²SCAN", "program": "dft", "known_error": "On magnetic metals in our tests, it missed measured formation enthalpies by 0.08 eV per atom and volumes by 2% on average. Its competing phases and elements may have used any of our builds. Put on one zero, their energies agreed within 0.13 meV per atom in nine of ten, but about one magnetic run in fifty ended in another state."}, "notes": ["A learned potential took the relaxation's first steps, and DFT finished it. No distortion of lower symmetry was looked for, except any that an order of spins or orbitals brings, so the crystal may be unstable against one.", "The hull is built from a list of measured and predicted phases of these elements, in the same method. Most of those were relaxed by a learned potential and then loosely by DFT, which in a few left the potential's cell as it was.", "In our tests the cohesive energies of 22 transition metals missed by 0.4 eV per atom on average, and a compound carries its elements' errors in proportion.", "The states at the Fermi level are averaged over about 0.1 eV.", "A label such as Ni1 counts that element's sites, in the structure's order.", "The formation energy is relative to ferromagnetic bcc Fe, ferromagnetic fcc Ni and hcp Zn.", "Our list of phases has no other structure of this formula, so none was compared.", "r²SCAN puts the magnetic metals Cr, Fe and Co too low in energy beside many of their compounds, so one that has been made can seem unstable, most of all where that element is among its competing phases. In our tests, the formation energies of CoSb, Co₂P, Zr₂Co, HfCo₂, FeGe, FeSi and Cr₃Si lay about 0.1 to 0.2 eV per atom above measured ones, but those of Pt's alloys with Cr or Fe (CrPt₃, FePt, FePt₃ and Fe₃Pt) lay about as far below.", "r²SCAN can give a metal moments that are too large, or that the real one lacks, and can choose the wrong order."], "values": {"formation_energy_eV_per_atom": -0.113, "energy_above_hull_meV_per_atom": 16, "cohesive_energy_eV_per_atom": 4.13, "band_gap_eV": 0.0, "states_at_fermi_level_per_eV_per_atom": 0.62, "unenhanced_sommerfeld_coefficient_mJ_per_K2_per_mol_of_atoms": 1.47, "density_g_per_cm3": 9.06, "volume_Å3_per_atom": 10.97, "magnetic_order": "ferromagnetic", "kind_of_order_is_decided_in_this_method": true, "net_moment_μB_per_formula_unit": 10.79, "dimensions_of_bonding": 3, "is_polar": false, "nearest_neighbours_Å": {"Fe–Ni": 2.47, "Ni–Ni": 2.47, "Ni–Zn": 2.49}, "neighbours": {"Fe": "12 Ni (8 at 2.47 and 4 at 2.50 Å) [cuboctahedron]", "Ni1": "8 Ni at 2.47 Å and 4 Fe at 2.50 Å [cuboctahedron]", "Ni2, Ni3, Ni4 and Ni6": "8 Ni at 2.50 to 2.51 Å and 4 Zn at 2.49 to 2.50 Å [cuboctahedron]", "Ni5": "2 Fe at 2.47 Å, 8 Ni (2 at 2.47, 4 at 2.50 and 2 at 2.51 Å) and 2 Zn at 2.51 Å [cuboctahedron]", "Zn1 and Zn2": "12 Ni at 2.49 to 2.51 Å [cuboctahedron]"}, "shortest_distances_of_other_pairs_Å": {"Fe–Zn": 3.51, "Zn–Zn": 3.53, "Fe–Fe": 3.53}, "lowest_mixture_of_other_formulas": [{"formula": "NiZn", "space_group": "P4/mmm", "share_of_atoms": 0.35, "formation_energy_eV_per_atom": -0.254, "structure_is_from": "the Materials Project"}, {"formula": "Ni", "share_of_atoms": 0.35}, {"formula": "Fe2Ni9Zn", "space_group": "P4/mmm", "share_of_atoms": 0.3, "formation_energy_eV_per_atom": -0.133, "structure_is_from": "Alexandria"}], "energy_above_that_mixture_meV_per_atom": 16}, "structure": {"cell": {"a": 3.53, "c": 17.62}, "sites": [["Fe", "1a", 0, 0, 0], ["Ni", "1c", 0.5, 0.5, 0], ["Ni", "2e", 0, 0.5, 0.5], ["Ni", "2h", 0.5, 0.5, 0.199], ["Ni", "2h", 0.5, 0.5, 0.3998], ["Ni", "4i", 0, 0.5, 0.0978], ["Ni", "4i", 0, 0.5, 0.2993], ["Zn", "2g", 0, 0, 0.1994], ["Zn", "2g", 0, 0, 0.3996]], "relaxed_in": "r²SCAN", "before_relaxation": {"source": "a calculated one from the Alexandria database", "space_group": "P4/mmm", "cell": {"a": 3.571, "c": 17.827}, "sites": [["Fe", "1a", 0, 0, 0], ["Ni", "1c", 0.5, 0.5, 0], ["Ni", "2e", 0, 0.5, 0.5], ["Ni", "2h", 0.5, 0.5, 0.198], ["Ni", "2h", 0.5, 0.5, 0.3997], ["Ni", "4i", 0, 0.5, 0.0968], ["Ni", "4i", 0, 0.5, 0.299], ["Zn", "2g", 0, 0, 0.1989], ["Zn", "2g", 0, 0, 0.3994]]}}, "notes_on_the_results": {"notes": ["The relaxed crystal is itself among the listed phases, one from Alexandria."]}, "run_times": {"relaxation_and_ground_state": ["The learned potential PET-OMat, first guess at the structure, which DFT may not use (20 atoms): 10 s on 4 vCPUs (Intel Xeon).", "r²SCAN single point, 10 runs: from 26 s (20 atoms, 50 k-points, spin-polarised) to 4.0 min (20 atoms, 1,014 k-points, spin-polarised) on 4 vCPUs, summing to 18 min.", "r²SCAN single point, 2 runs (40 atoms, spin-polarised): 42 s (128 k-points, light settings) and 85 s (288 k-points) on 16 vCPUs (AMD EPYC).", "r²SCAN single point, 2 runs (80 atoms, spin-polarised, light settings): 8 s (121 k-points) and 11 s (64 k-points) on one H100 GPU.", "r²SCAN relaxation (20 atoms, 256 k-points, spin-polarised, 5 steps): 1.8 min on 4 vCPUs (Intel Xeon 6975P-C).", "r²SCAN relaxation (40 atoms, 128 k-points, spin-polarised, 4 steps): 46 s on 16 vCPUs (AMD EPYC).", "r²SCAN single point with band energies (20 atoms, 1,014 k-points, bands at 130 k-points, spin-polarised): 2.9 min on 4 vCPUs (Intel Xeon 6975P-C).", "Together these used 2.3 vCPU-hours and 20 s of an H100."]}}